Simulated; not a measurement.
{"formula": "La3YO6", "space_group": "R-3", "property": "core-level binding energy in X-ray photoemission", "of": {"line": "O 1s"}, "method": {"name": "HSE06 without the valence electrons' spin–orbit coupling, with a core electron taken out of one atom in a supercell of 40 atoms, and the valence electrons relaxed (ΔSCF)", "program": "dft", "known_error": "In our tests without moments, this calculation in HSE06 missed 25 measured lines of B to Ti by 0.45 eV on average, mostly on the low side."}, "notes": ["The hole leaves the supercell charged. The DFT code adds 0.59 eV for its periodic images, with the electrons' permittivity of 3.9 to 4.0 that it gives in r²SCAN.", "Counted from the valence band's top, an energy tells as much of that top as of the atom's charge, and a spectrum that is counted from the Fermi level would lie higher.", "The sites of O are numbered as the structure lists them, and a value without a site is the mean over its atoms.", "The energies are the calculation's own, with no measured line to set their scale. In the supercell, the DFT code's search for a lower state of the electrons was off. Satellites, vibrations and surfaces are left out.", "The remaining notes are on the crystal's structure and ground state.", "The gap in r²SCAN is typically 20 to 30% too narrow, by our tests."], "caution": "The crystal's structure or ground state is in some doubt; see the notes after the results.", "values": {"binding_energy_from_the_valence_band_top_eV": 525.8, "binding_energy_from_the_valence_band_top_by_site_eV": {"O1": 525.79, "O2": 525.8}, "counted_from": "the valence band's top"}, "structure": {"cell": {"a": 10.145, "c": 11.787}, "sites": [["La", "18f", 0.0384, 0.2661, 0.2089], ["Y", "3a", 0, 0, 0], ["Y", "3b", 0, 0, 0.5], ["O", "18f", 0.0274, 0.1845, 0.8776], ["O", "18f", 0.0303, 0.2121, 0.4056]], "relaxed_in": "r²SCAN", "starting_structure": "a calculated one from the Alexandria database"}, "ground_state": {"method": "r²SCAN", "program": "dft", "energy_above_hull_meV_per_atom": 4, "magnetic_order": "none"}, "notes_on_the_results": {"notes": ["The same calculation in plain r²SCAN gives a mean of 527.19 eV. Part of that difference is the core's own, and alike in all of the element's crystals.", "The remaining notes are on the crystal's structure and ground state.", "Learned potentials relaxed some other structures of this formula and put them higher, and DFT didn't calculate them, so one may still be lower."]}, "run_times": {"this_property": ["HSE06 single point (20 atoms, 18 k-points): 16 s on 16 vCPUs (AMD EPYC).", "r²SCAN DFPT permittivity and Born charges with their ground state (20 atoms, 32 k-points, further k-points of its own for the field's response): 14 s on 16 vCPUs (AMD EPYC).", "pydefect, image-charge correction: 2 s on 4 vCPUs (Intel Xeon).", "HSE06 ΔSCF core-level binding energy from a ground state and a spin-polarised core-hole run, 2 runs (40 atoms, 9 k-points): 28 to 29 min each on 16 vCPUs (AMD EPYC).", "r²SCAN single point (20 atoms, 18 k-points): 8 s on 4 vCPUs (AMD EPYC).", "r²SCAN ΔSCF core-level binding energy from a ground state and a spin-polarised core-hole run, 2 runs (40 atoms, 9 k-points): 49 to 57 s each on 16 vCPUs (AMD EPYC).", "Together these used 16 vCPU-hours."]}}